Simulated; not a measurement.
{"formula": "Li3ReH6", "space_group": "Cmc2_1", "property": "band gap", "method": {"name": "HSE06, without phonons or spin–orbit coupling, but for the values that name the coupling", "program": "dft", "known_error": "In our tests on 150 semiconductors to which it gave 1 to 4 eV, HSE06 missed the measured gap by 0.3 eV on average, and was up to about 1 eV too narrow in ionic ones."}, "notes": ["The change that spin–orbit coupling makes to the gap is from HSE06 made self-consistent with it.", "Coordinates of k are in the reciprocal axes of the conventional cell."], "structure": {"cell": {"a": 8.83, "b": 7.142, "c": 4.927}, "sites": [["Li", "4a", 0, 0.0337, 0], ["Li", "8b", 0.1783, 0.3432, 0.1084], ["Re", "4a", 0, 0.3298, 0.5817], ["H", "4a", 0, 0.1946, 0.2925], ["H", "4a", 0, 0.4407, 0.9182], ["H", "8b", 0.1108, 0.1666, 0.7394], ["H", "8b", 0.1889, 0.3856, 0.5369]], "relaxed_in": "r²SCAN", "starting_structure": "a calculated one from the Alexandria database"}, "values": {"band_gap_eV": 2.53, "gap_type": "indirect", "valence_top_at": "zone-boundary point k = (0.5, 0.5, 0)", "conduction_bottom_at": "Γ", "least_direct_gap_eV": 2.69, "least_direct_gap_at": "Γ", "band_gap_with_spin_orbit_eV": 2.48, "least_direct_gap_with_spin_orbit_eV": 2.62}, "ground_state": {"method": "r²SCAN", "program": "dft", "energy_above_hull_meV_per_atom": 27, "band_gap_eV": 1.82, "band_gap_with_spin_orbit_eV": 1.78, "magnetic_order": "none"}, "run_times": {"this_property": ["HSE06 single point with band energies, 2 runs (20 atoms): 8 s (36 k-points, bands at 1 k-point) and 15 s (75 k-points, bands at 5 k-points) on 16 vCPUs (AMD EPYC).", "HSE06+SOC single point with band energies (20 atoms, 36 k-points, bands at 1 k-point): 47 s on 16 vCPUs (AMD EPYC).", "Together these used 19 vCPU-minutes."]}}